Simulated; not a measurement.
{"formula": "Lu2Ti4O11", "space_group": "C2/c", "property": "point defect", "of": {"defect": "Sm on Lu's site"}, "method": {"name": "r²SCAN supercell at one k-point, searched from several starting structures in PBEsol, corrected for its size, and set against HSE06's band edges, with the 4f electrons of Sm held in the core, as many as Sm³⁺ has", "program": "VASP 6.6.1, with our DFT code for the band edges and the permittivity, and pydefect 0.10.1 for the correction", "known_error": "This sort of defect wasn't checked systematically, but donors' levels deeper than 0.1 eV were 0.4 eV from measured ones on average, and anion vacancies' 0.6 eV; any level at which the 4f shell of Sm gains or loses an electron is missing, and so is any charge that needs one; formation energies were 0.5 eV off for Schottky and Frenkel pairs, nearly all in halides, and a like calculation of neutral oxygen vacancies was 0.8 eV off."}, "notes": ["Charges from +2 to −2 were calculated, in a supercell of 102 atoms whose images lie 10.0 Å apart. There, at one mean-value k-point, away from Γ, VASP relaxed 17 defect structures with PBEsol, and then, with r²SCAN, the best at each charge that the defect held. A relaxation stops, often at its first step in the second functional, once it is predicted to gain under 4 meV more in the first or 8 meV in the second, and that gain is counted. One that runs out of steps may have up to 50 meV left. The size correction (after Kumagai and Oba) uses a static permittivity of 18 to 47 by axis.", "The 4f electrons of Sm are held in the core, so any band edge, level or trapping that they would bring is left out.", "O₂ is taken as no richer than at 1000 K and 1 bar, and all else is at 0 K.", "An electron that might trap itself beside it wasn't sought. This Sm has no valence electron left to give once the defect's charge is 0, so at +2 the further holes are on the host's atoms. Only the nearest neighbours are listed, so longer bonds may be left out. In such a compound of Ti, HSE06's gap may be too wide as well as too narrow, and the levels' depths err with it. The edges' error also passes into the formation energies of charged states, and of those with a shallow or localised carrier.", "The remaining notes are on the crystal's structure and ground state.", "In a wide-gap oxide of Ti, V, Nb, Ta, Mo or W, the gap in r²SCAN is typically 0 to 15% below the measured edge of absorption, by our tests."], "caution": "Some of these results are doubtful; see the notes after them.", "values": {"host_band_gap_eV": 4.81, "stable_charges": [0], "further_charges_may_be_stable": true, "transition_levels": [], "formation_energy_with_fermi_level_at_valence_band_top_eV": {"0": 0.27}, "formation_energy_with_fermi_level_in_mid_gap_eV": 0.27, "growth_for_these_energies": {"favours_the_defect": "most", "chemical_potentials_from_elements_at_0_K_eV": {"Sm": -8.38, "Lu": -8.26}, "in_equilibrium_with": ["solid TiO₂ from the Materials Project", "solid Lu₂Ti₂O₇ (structure by analogy)", "solid Sm₂Ti₄O₁₁ (structure by analogy)"]}}, "structure": {"cell": {"a": 13.235, "b": 4.991, "c": 12.79, "beta": 111.08}, "sites": [["Lu", "8f", 0.1883, -0.0021, 0.1156], ["Ti", "8f", 0.0319, 0.4815, 0.4031], ["Ti", "8f", 0.1118, 0.0161, 0.8236], ["O", "4e", 0, 0.6819, 0.25], ["O", "8f", 0.0427, 0.1607, 0.1681], ["O", "8f", 0.0763, 0.3504, 0.5551], ["O", "8f", 0.1275, 0.2024, 0.9545], ["O", "8f", 0.1641, 0.3103, 0.39], ["O", "8f", 0.2202, 0.1539, 0.7885]], "relaxed_in": "r²SCAN", "starting_structure": "a guess, made by putting other elements into another crystal's structure, and relaxing or resizing it with learned potentials"}, "ground_state": {"method": "r²SCAN", "program": "our DFT code", "energy_above_hull_meV_per_atom": 5, "magnetic_order": "none"}, "notes_on_the_results": {"notes": ["Aligned by the mean electrostatic potential, HSE06's valence-band top lies 0.70 eV below r²SCAN's, and its conduction-band bottom 0.59 eV above r²SCAN's, whose gap is 3.51 eV with the supercell's settings. Unless it is said below, a deep level stays put while those edges move, so its depth changes by that edge's shift.", "The charges' crossing (+2/0) lies 0.51 eV above the valence-band top.", "At a charge of 0, it has 6 O at 2.25 to 2.53 Å, where Lu had 6 O at 2.18 to 2.40 Å. At a charge of +2, it has 6 O at 2.23 to 2.48 Å, where Lu had 6 O at 2.18 to 2.40 Å, and one O atom has moved 1.0 Å off its site, and two O have formed a bond of 1.49 Å. At a charge of +1 the defect has the localised hole. 64% of its orbital is on one O, with 13% on another O nearby. The first O's 3 bonds to Ti, of 1.94 to 2.26 Å, lengthen by between 0.08 and 0.21 Å, and its bond to Lu, of 2.41 Å, lengthens by 0.01 Å.", "These energies put the crystal 5 meV per atom above its competing phases of other formulas, which is within the functional's error, so it is taken as level with them, which narrows the chemical potentials' range or fixes them.", "The following capture's numbers are only for information, and aren't settled, since the energy of one of its two charges isn't. At a charge of +1 the defect can capture an electron from the conduction-band bottom, which frees 4.11 eV. The atoms then move, by 3.2 amu^½ Å in mass-weighted distance, and give 1.13 eV to phonons, so the emission peaks at 2.98 eV. Of that relaxation, 0.26 eV is the correction for the cell's size, mostly for the ions' polarisation beyond it. The motion and its forces are only those within the cell. By the forces that set off that motion, the phonons' mean energy is 56 meV, and so the Huang–Rhys factor is 20. That makes the band 0.59 eV wide at half its height in the cold, and 0.66 eV at 300 K. The two states' parabolas cross 2.0 eV up, which is the classical barrier to capture without light. Any error in HSE06's gap passes into these energies.", "A hole traps itself beside it by 0.69 eV, and in the perfect crystal by 0.67 eV, so the defect hardly binds it, and the energy and levels at a charge of +1 aren't counted. Whether a charge more positive than 0 is stable isn't known, since that turns on an energy that this method can't give.", "These numbers aren't settled, and are only for information. With the Fermi level at the valence-band top, the formation energy came out at −0.75 eV at a charge of +2 and −0.43 eV at +1. A localised carrier's energy is from an orbital of the distorted cell without it, and moves with its band edge from r²SCAN to HSE06. Counted from the valence-band top, the runs put the level (+2/+1) at 0.32 eV and the level (+1/0) at 0.69 eV."]}, "run_times": {"this_property": ["Our DFT code, r²SCAN single point (34 atoms, 30 k-points): 36 s on 4 vCPUs (Intel Xeon).", "Our DFT code, HSE06 single point with band energies (34 atoms, 25 k-points, bands at 5 k-points): 3.6 min on 16 vCPUs (AMD EPYC).", "Our DFT code, r²SCAN single point with band energies (34 atoms, 54 k-points, bands at 4 k-points): 7 s on 16 vCPUs (AMD EPYC).", "Our DFT code, r²SCAN DFPT Γ-point phonons, permittivity and Born charges with their ground state (34 atoms, 30 k-points, further k-points of its own for the field's response): 2.1 min on 16 vCPUs (AMD EPYC).", "pydefect, finite-size charge corrections, 21 runs: 2 to 7 s each on 4 vCPUs (AMD EPYC), summing to 65 s.", "Its runs, timed or not, include those on the perfect crystal, and any on an element, but not those behind its hull of competing phases."]}}